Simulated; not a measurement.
{"formula": "Ga2P3O9F3", "space_group": "P6_3/m", "property": "Seebeck coefficient against doping and temperature", "of": {"carriers": "electrons"}, "method": {"name": "Boltzmann equation at a constant relaxation time, on r²SCAN's bands with spin–orbit coupling", "program": "The DFT code and BoltzTraP2 26.3.1", "known_error": "In our only tests with gaps over 1 eV in r²SCAN, on three oxides and TiCoSb, whose gaps reach 2.2 eV, it fell short of all 14 measured coefficients, typically by a third."}, "notes": ["BoltzTraP2 interpolated the bands from 42 k-points that symmetry leaves distinct, and misses further points near the edges by about 1 meV.", "Each mass is that of one parabolic band with as many electrons and the same conductivity or Seebeck coefficient.", "The values without an axis are for grains of all orientations side by side.", "While one sign of carrier conducts, the coefficient depends on how the relaxation time changes with energy, and not on its length. The second set of values has scattering in proportion to the density of states, which in doped crystals missed measurements by more, nearly always falling short, and sometimes had the wrong sign.", "The highest power factor is sought among the dopings of 10¹⁷ to 10²¹ per cm³ that give the coefficient the carriers' own sign, and leave the Fermi level within 0.5 eV of the gap.", "Doping only moves the Fermi level in the static crystal's bands, which is crude at 10²¹ per cm³. Phonon drag and polarons are left out, and whether the crystal can be so doped or so heated isn't calculated.", "The remaining notes are on the crystal's structure and ground state.", "The gap in r²SCAN is typically 20 to 30% too narrow, by our tests."], "caution": "Some of these results are doubtful; see the notes after them.", "structure": {"cell": {"a": 8.246, "c": 7.247}, "sites": [["Ga", "4f", "1/3", "2/3", 0.0495], ["P", "6h", 0.3742, 0.0435, 0.25], ["O", "6h", 0.1381, 0.5226, 0.25], ["O", "12i", 0.1533, 0.7039, 0.5744], ["F", "6h", 0.0253, 0.1893, 0.25]], "relaxed_in": "r²SCAN", "starting_structure": "a guess, made by putting other elements into another crystal's structure, and relaxing or resizing it with learned potentials"}, "values": {"net_doping_per_cm3": [1e+18, 1e+19, 1e+20, 1e+21], "seebeck_coefficient_microvolt_per_K": {"300 K": [-417, -226, -75, null], "600 K": [-507, -311, -134, null], "900 K": [-561, -364, -178, null]}, "seebeck_coefficient_with_scattering_by_density_of_states_microvolt_per_K": {"300 K": [-368, -182, -48, null], "600 K": [-458, -263, -95, null], "900 K": [-509, -313, -132, null]}, "seebeck_coefficient_by_axis_microvolt_per_K": {"a": {"300 K": [-417, -225, -75, null], "600 K": [-507, -311, -134, null], "900 K": [-560, -363, -177, null]}, "c": {"300 K": [-418, -226, -75, null], "600 K": [-508, -312, -135, null], "900 K": [-562, -365, -180, null]}}, "conductivity_over_relaxation_time_1e18_per_ohm_m_s": {"300 K": [0.05, 0.5, 4.8, null], "600 K": [0.049, 0.48, 4.7, null], "900 K": [0.047, 0.47, 4.6, null]}, "conductivity_over_relaxation_time_by_axis_1e18_per_ohm_m_s": {"a": {"300 K": [0.047, 0.47, 4.5, null], "600 K": [0.046, 0.46, 4.4, null], "900 K": [0.044, 0.44, 4.3, null]}, "c": {"300 K": [0.056, 0.56, 5.4, null], "600 K": [0.054, 0.54, 5.3, null], "900 K": [0.053, 0.53, 5.1, null]}}, "fermi_level_above_the_conduction_band_bottom_eV": {"300 K": [-0.06, 0.01, 0.13, null], "600 K": [-0.17, -0.05, 0.12, null], "900 K": [-0.31, -0.13, 0.09, null]}, "conductivity_mass_in_electron_masses": {"300 K": [0.56, 0.56, 0.59, null], "600 K": [0.58, 0.58, 0.6, null], "900 K": [0.6, 0.6, 0.62, null]}, "seebeck_mass_in_electron_masses": {"300 K": [0.55, 0.55, 0.56, null], "600 K": [0.56, 0.56, 0.56, null], "900 K": [0.56, 0.56, 0.57, null]}, "highest_power_factor_over_relaxation_time_1e10_W_per_m_K2_s": {"300 K": 3.1, "600 K": 8.4, "900 K": 15}, "doping_at_that_power_factor_per_cm3": {"300 K": 4e+19, "600 K": 1e+20, "900 K": 2e+20}, "seebeck_coefficient_at_that_power_factor_microvolt_per_K": {"300 K": -130, "600 K": -134, "900 K": -138}, "gap_of_these_bands_eV": 5.93}, "ground_state": {"method": "r²SCAN", "program": "dft", "energy_above_hull_meV_per_atom": 0, "magnetic_order": "none"}, "notes_on_the_results": {"notes": ["The bands have a gap of 5.93 eV, against a gap of 5.93 eV without spin–orbit coupling.", "Within 0.3 eV of their bottom, the conduction bands have minima at Γ (one valley).", "A null Seebeck coefficient at one doping is where the Fermi level would lie over 0.5 eV beyond the gap, which wasn't calculated."]}, "run_times": {"this_property": ["r²SCAN+SOC single point with band energies, 3 runs (34 atoms, 36 k-points): from 15 s (bands at 12 k-points) to 93 s (bands at 51 k-points) on 16 vCPUs, summing to 2.4 min.", "BoltzTraP2, band interpolation and Boltzmann transport (34 atoms, 19 bands, 42 irreducible k-points): 5 s on 4 vCPUs (AMD EPYC).", "BoltzTraP2, band interpolation and search for valleys (34 atoms, 19 bands, 42 irreducible k-points): 3 s on 4 vCPUs (AMD EPYC).", "Together these used 39 vCPU-minutes."]}}